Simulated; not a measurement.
{"formula": "RhPd8Cu2", "space_group": "C2/m", "property": "magnetocrystalline anisotropy and orbital moments", "method": {"name": "r²SCAN with spin–orbit coupling, in the projected form, by second variation, summed by tetrahedra, without the spins' canting", "program": "dft", "known_error": "On 20 ferromagnetic metals in our tests, given their measured structures and orders, it had the measured easy direction for 16 and the anisotropy constant within a factor of two for 10, but another order can reverse its sign. r²SCAN has no unique form for spins that can tilt. On 60 random magnets with small cells, in the DFT code but with smearing, older PAW data and coarser k-meshes, the spin–orbit part in its multicollinear form, which we trust less, differed from the projected form's by a median of 21%, and had the other sign for 6."}, "notes": ["The anisotropy field is 2K/M, the magnetic hardness is √(K/μ₀M²), and the bound on the energy product is for a coercivity as large as that field.", "The anisotropy is for 0 K, and includes the dipolar energy. We haven't tested the orbital moments against measurements.", "An element's sites are numbered as they come in the structure.", "The remaining notes are on the crystal's structure and ground state.", "r²SCAN can give a metal moments that are too large, or that the real one lacks, and can choose the wrong order."], "caution": "Some of these results are doubtful; see the notes after them.", "values": {"anisotropy_constant_MJ_per_m3": 0.2, "anisotropy_energy_meV_per_magnetic_atom": 0.19, "easy_axis": "[1 0 −0.47]", "hard_axis": "[0.19 0 1]", "direction_is_clear_of_the_k_point_error": true, "anisotropy_field_T": 2.2, "magnetic_hardness_parameter": 2.24, "bound_on_the_energy_product_kJ_per_m3": 10, "spin_magnetisation_T": 0.22, "orbital_moments_μB": {"spins along [1 0 −0.47]": {"Rh": 0.101, "Pd1": 0.023, "Pd2": 0.03, "Pd3": 0.036, "Pd4": 0.022, "Cu": 0.004}, "spins along b": {"Rh": 0.085, "Pd1": 0.02, "Pd2": 0.028, "Pd3": 0.033, "Pd4": 0.028, "Cu": 0.004}}}, "structure": {"cell": {"a": 13.95, "b": 3.834, "c": 6.083, "beta": 104.9}, "sites": [["Rh", "2a", 0, 0, 0], ["Pd", "4i", 0.0906, 0, 0.4454], ["Pd", "4i", 0.1809, 0, 0.9149], ["Pd", "4i", 0.2729, 0, 0.3655], ["Pd", "4i", 0.4562, 0, 0.2619], ["Cu", "4i", 0.3624, 0, 0.8175]], "relaxed_in": "r²SCAN", "starting_structure": "a calculated one from the Alexandria database"}, "ground_state": {"method": "r²SCAN", "program": "dft", "energy_above_hull_meV_per_atom": 36, "magnetic_order": "ferromagnetic"}, "notes_on_the_results": {"notes": ["Spin–orbit coupling is added to the collinear state by second variation. In r²SCAN the spin moments within atomic spheres are Rh 0.90, Pd1 0.25, Pd2 0.28, Pd3 0.28, Pd4 0.25, Cu 0.05 μB.", "The easiest direction is [1 0 −0.47]. Spins along b cost 0.192 meV per magnetic atom more, and along [0.19 0 1], the hardest, 1.054. The barrier between the first two is K = 0.195 MJ/m³, to within about 0.081 from the k-points and how they are summed.", "In meV per magnetic atom, the energy along b less that along [1 0 −0.47] is made of +0.033 from spin–orbit coupling in second variation with smearing, +0.158 from removing the smearing and +0.000 from the dipolar fields between the atoms (without a sample's shape). Half the change in each element's spin–orbit energy is Rh +0.290, Pd −0.242, Cu +0.000. That splits what two elements cause together equally between them, and would add up to the first part if second order were exact. The shares leave out what removing the smearing adds, so they are at best a rough guide to which element causes the anisotropy.", "Orbital moments are means over a site's atoms, projected on orthogonalised (Löwdin) atomic orbitals, in second variation, and positive where parallel to the atom's spin.", "The elements' parts nearly cancel, so second variation may be far off a self-consistent result.", "The dipolar part is summed over the spin density of the run without spin–orbit coupling. It leaves out each atom's field on itself, taking an atom to be all the points that lie nearest to it.", "In its projected form, r²SCAN sees the spin density only along the direction that is being tested, so a tilt of the spins away from that direction has no exchange field. Symmetry lets the spins cant when they lie along some of these directions. The projected form leaves out the energy of that canting, which can exceed the whole anisotropy, and reverse its sign.", "The finest k-mesh has 7,290 points. The directions' energies are summed on it by tetrahedra, which have no smearing but converge more slowly with the k-mesh. The density, the spin and orbital moments and the elements' shares have a Gaussian smearing of 0.1 eV. The PAW data and the cutoff, of 495 eV, are the defaults of the DFT code.", "The remaining notes are on the crystal's structure and ground state.", "The ground state leaves out spin–orbit coupling, which is strong on Rh, and can change or remove the moments, and with them the order and any gap."]}, "run_times": {"this_property": ["r²SCAN single point (11 atoms, 270 k-points, spin-polarised): 34 s on 8 vCPUs (Intel Xeon).", "NumPy and SciPy, dipolar sum over the spin density: 4 s on 8 vCPUs (Intel Xeon).", "r²SCAN single point with force-theorem magnetic anisotropy, continued from the converged state, 2 runs (11 atoms, 270 k-points, spin-polarised): 9.9 min (2,160-point k-mesh for the non-self-consistent bands) and 18 min (7,290-point k-mesh for the non-self-consistent bands) on 8 vCPUs (Intel Xeon).", "Together these used 3.8 vCPU-hours."]}}